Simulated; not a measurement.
{"formula": "Eu2Hf2O7", "space_group": "Fd-3m", "property": "band gap and magnetic moments under pressure", "method": {"name": "r²SCAN, from cells of slightly less and more volume with the shape and atoms relaxed, at 0 K", "program": "dft", "known_error": "In our tests of r²SCAN on nine mostly stiff crystals without moments, the gap's dE/d ln V was on average 1.0 eV from the measured one and its dE/dP 7 meV per GPa, though a soft crystal's error per GPa can be many times that, and those tests say nothing of a magnet's slopes."}, "notes": ["The slopes leave out spin–orbit coupling, which can change them.", "The remaining notes are on the crystal's structure and ground state.", "r²SCAN puts Eu's filled 4f levels too high, which narrows the gap of a compound of divalent Eu or closes it, and its volume can be 5% too small. It also binds trivalent Eu too weakly, by about 0.6 eV for each Eu atom beyond its usual error, in our test against measurement.", "Beside the open 4f shell of trivalent Ce, Eu or Yb, the gap in r²SCAN usually opens at the 4f levels, and was 4 to 8 times too narrow in our tests on five oxides.", "r²SCAN can choose the wrong magnetic order, or give one to a crystal that really has none."], "caution": "The crystal's structure or ground state is in some doubt; see the notes after the results.", "structure": {"origin_choice": 2, "cell": {"a": 10.567}, "sites": [["Eu", "16c", 0, 0, 0], ["Hf", "16d", 0.5, 0.5, 0.5], ["O", "8a", 0.125, 0.125, 0.125], ["O", "48f", 0.4151, 0.125, 0.125]], "relaxed_in": "r²SCAN", "starting_structure": "a calculated one from the Materials Project"}, "values": {"gap_slope_with_pressure_meV_per_GPa": 10.5, "gap_slope_with_log_volume_eV": -1.79, "least_direct_gap_slope_with_log_volume_eV": -1.79, "log_moment_slope_with_log_volume": 0.21, "hydrostatic_bulk_modulus_GPa": 170}, "ground_state": {"method": "r²SCAN", "program": "dft", "energy_above_hull_meV_per_atom": 0, "band_gap_eV": 0.39, "band_gap_with_spin_orbit_eV": 0.37, "magnetic_order": "ferromagnetic"}, "notes_on_the_results": {"notes": ["With 1% less and more volume (steps of 0.01 in ln V), and the shape and atoms relaxed, in the same magnetic order, the pressure changes by +1.73 and −1.66 GPa, which is a bulk modulus of 170 GPa.", "The r²SCAN gap changes by +17 meV when squeezed and by −18 meV when stretched, so dE/d ln V is −1.79 eV and dE/dP is 10.5 meV per GPa.", "The gap stays direct, so the least direct gap has nearly the same slope.", "The integral of the spin density's size, which is 1.17 μB per atom, changes by −0.20% when squeezed and by +0.21% when stretched, so d ln m/d ln V is 0.21. The net moment doesn't change.", "The remaining notes are on the crystal's structure and ground state.", "Its Eu has a moment of about 6 μB, which marks it as trivalent, or nearly so. The real trivalent ion has no moment in its ground state, since its orbital moment, which is left out here, cancels its spin. r²SCAN also puts its one empty majority-spin 4f level at or just above the Fermi level, which closes any real gap or makes it far too narrow."]}, "run_times": {"this_property": ["r²SCAN relaxation in a fixed cell, 3 runs (22 atoms, 5×5×5 k-mesh, spin-polarised): from 13 s (1 step) to 18 s (3 steps) on 16 vCPUs (AMD EPYC), summing to 47 s.", "r²SCAN single point with band energies, 3 runs (22 atoms, 5×5×5 k-mesh, bands at 8 k-points, spin-polarised): 10 to 17 s each on 16 vCPUs (AMD EPYC), summing to 39 s.", "Together these used 23 vCPU-minutes."]}}